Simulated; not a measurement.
{"material": "amorphous SiO₂/largely crystalline HfO₂ with an oxide layer of Ta", "family": "dipole layers between amorphous silica and largely crystalline hafnia", "design": {"dopant": "Ta", "codopant": null, "share": 50}, "added_cations_1e14_per_cm2": {"Ta": 7.26}, "method": "Learned potentials made this structure. NEP89 quenched the two films, and PET-MAD relaxed them, and then, with every mass set to 25 u, melted the middle of the stack at 5000 K, held it at 3200 K for 4.5 ps, cooled it to 1400 K in 9 ps and then to 100 K, and relaxed it. r²SCAN at 500 eV (PAW, Γ point, dipole correction) then relaxed it for up to 12 steps, towards 0.12 eV/Å. Atoms tagged 0 stayed where the potentials put them, and those tagged 2 moved as one body. The undoped stacks' and crystalline oxides' values were calculated beforehand in the DFT code, with the same PAW files. A threshold shift is the vacuum step of a blank, which is the same stack with a layer of HfO₂, less this stack's.", "check_against_measurements": "This method missed its check: for six elements, differences between mean shifts were 0.32 V off, where 0.25 was allowed and predicting no change gives 0.44. That supports a large change's direction, and not its size. The other quantities are unchecked.", "limits": "There is no silicon channel, gate metal or fixed charge, and the layer was put at the interface by hand. The potentials have no explicit long-range electrostatics. PET-MAD's energies favour large dipoles more than r²SCAN's do, so it probably exaggerates differences between layers. The slab's free faces can set its gap. The melt's height is fixed by an assumed volume for each oxide, which the added thickness mostly repeats.", "note": "This is one small glass. Its step scatters from glass to glass by 0.6 to 1.2 V, depending on the layer, so only the mean of many is a prediction. A state's shares are as the DFT code divides it among the atoms, and another division would give other shares.", "zero_of_the_shifts": "The blank only adds HfO₂ to HfO₂, which should shift nothing, yet its vacuum step lies 0.26 ± 0.05 V from that of the stack with no layer, for an unknown cause. So the zero of these shifts is unsure by about that much, and those from the blank were mostly more negative than the measured ones. This layer's mean shift is negative from the blank and positive from the stack with no layer, so the calculation doesn't show which way it moves a threshold.", "threshold_shift_of_all_cells_V": {"mean": -0.119, "standard_error": 0.067, "cells": 127, "mean_from_the_stack_with_no_layer": 0.142}, "r2SCAN": {"vacuum_step_hafnia_less_silica_eV": -0.293, "slab_gap_eV": 3.17, "highest_filled_state_shares": {"Si": 0.0, "O": 0.94, "Hf": 0.06, "Ta": 0.0}, "lowest_empty_state_shares": {"Si": 0.01, "O": 0.33, "Hf": 0.01, "Ta": 0.64}, "threshold_shift_V": -0.868, "largest_force_left_eV_per_angstrom": 0.108, "dopants": {"Ta": {"effective_coordination_number": 4.86, "oxygen_bond_angstrom": 1.929, "share_of_its_oxygens_on_Si": 0.1, "share_of_its_oxygens_on_Hf": 0.52}}, "Si_O_Si_bridges": 47, "oxygens_on_one_Si": 2, "O_O_bonds": 0}, "structure_from_the_learned_potentials": {"cell_angstrom": [10.5, 10.5, 30.0], "elements": "Si Si O O Si O Si O Si Si O O O O O O Si O O Si O O Si O O O O O Si O O O O Si O O Si Si O O Si O Si Si O O Si Si O O O O O O Si O O O O O O O Si O O Si O Si Si O O Si O O O O O O Hf O Hf O O O Hf O O O O O O O Hf O O Hf O O O Hf O Hf Hf Hf Hf O Hf O Hf Hf O Hf O O O O O Hf O O Hf Hf O O Hf Hf O O O O O O O O O Hf Hf O O O Hf O Hf Hf O O Ta O Ta O Ta O O Ta O O Ta O O O O Ta O Ta O O Ta O O O O O", "tags": "0101000011100001110111100100111111100110000111000101011000111001111011102221111221112111112212221111212212212112212121122121211112111222112111121111111111111111111111111111", "positions_angstrom": [[4.026, 0.804, 6.073], [8.047, 3.817, 11.693], [7.85, 9.579, 5.226], [7.625, 6.703, 9.859], [6.425, 9.243, 5.984], [7.815, 1.216, 8.44], [9.622, 6.257, 5.902], [5.628, 2.714, 8.72], [4.697, 7.896, 10.879], [2.75, 2.444, 10.598], [1.177, 5.593, 11.585], [0.784, 2.546, 5.382], [5.471, 4.987, 5.433], [0.204, 5.222, 5.201], [9.85, 6.064, 7.52], [5.249, 7.724, 9.334], [6.95, 2.15, 9.443], [1.86, 9.992, 9.543], [6.724, 6.075, 7.494], [6.282, 6.492, 8.982], [10.323, 4.459, 9.674], [3.705, 3.693, 10.251], [0.459, 4.221, 11.149], [9.876, 7.841, 5.555], [8.093, 5.905, 5.392], [4.49, 9.405, 11.409], [2.8, 4.302, 5.321], [1.184, 4.244, 7.394], [7.426, 6.838, 11.466], [6.407, 1.243, 10.648], [1.75, 6.059, 9.027], [2.222, 2.002, 9.144], [7.329, 2.711, 12.628], [4.699, 4.007, 9.013], [5.565, 5.198, 9.63], [3.598, 0.368, 7.606], [8.024, 10.09, 8.35], [1.789, 6.676, 10.528], [5.878, 7.222, 11.802], [4.524, 2.376, 5.916], [1.084, 0.961, 5.685], [5.212, 10.276, 5.6], [9.383, 9.387, 5.796], [8.593, 9.522, 11.308], [9.686, 3.612, 12.052], [3.401, 1.263, 11.436], [1.238, 4.073, 5.782], [2.177, 0.593, 8.395], [4.113, 4.438, 7.573], [2.702, 4.783, 16.108], [6.049, 7.687, 5.586], [3.264, 7.13, 10.969], [2.629, 0.649, 5.204], [7.931, 9.481, 9.832], [6.808, 1.213, 12.214], [6.734, 9.429, 7.586], [9.28, 9.691, 7.401], [1.032, 0.646, 7.272], [7.803, 3.37, 10.147], [1.457, 2.994, 11.388], [0.68, 7.84, 10.367], [10.432, 10.447, 5.103], [4.257, 4.004, 6.016], [7.94, 0.071, 12.346], [7.739, 5.353, 12.081], [0.957, 9.377, 10.735], [10.057, 10.128, 10.97], [0.467, 5.274, 8.414], [4.126, 0.164, 12.393], [8.437, 8.023, 11.942], [1.596, 9.287, 12.198], [6.55, 6.152, 5.899], [5.495, 9.818, 24.085], [7.961, 8.399, 22.742], [2.946, 9.942, 24.198], [10.208, 8.968, 14.657], [8.97, 1.499, 14.636], [0.102, 1.162, 22.119], [7.805, 9.776, 18.633], [10.468, 9.969, 24.241], [9.797, 1.395, 23.888], [4.076, 6.542, 20.442], [0.253, 8.293, 22.199], [0.848, 1.146, 13.653], [9.564, 4.732, 23.755], [3.305, 1.441, 17.982], [6.913, 6.689, 20.782], [6.221, 0.73, 18.135], [2.275, 8.154, 14.853], [0.29, 4.779, 22.102], [3.057, 6.599, 24.126], [7.985, 4.547, 22.571], [2.729, 1.323, 19.864], [0.561, 3.058, 24.035], [8.43, 6.424, 24.216], [6.717, 10.003, 22.515], [8.194, 6.991, 15.442], [2.791, 8.555, 18.919], [5.421, 4.846, 22.139], [10.168, 1.099, 19.97], [5.525, 1.343, 22.279], [4.564, 8.351, 19.971], [4.2, 8.281, 23.636], [1.89, 3.054, 22.509], [2.913, 8.363, 16.781], [2.713, 8.308, 22.222], [1.602, 10.005, 22.592], [8.592, 9.891, 16.661], [4.252, 1.095, 23.889], [5.756, 1.409, 20.047], [9.498, 2.976, 20.115], [9.622, 8.074, 23.793], [0.37, 6.484, 24.097], [6.266, 8.407, 18.871], [2.79, 4.846, 22.281], [8.685, 1.358, 18.368], [5.778, 1.785, 24.897], [4.808, 4.716, 20.135], [8.687, 7.904, 18.057], [8.648, 3.004, 24.597], [6.926, 6.373, 22.698], [8.183, 3.498, 18.677], [8.036, 0.914, 23.167], [8.22, 5.274, 17.448], [4.32, 4.982, 23.79], [7.461, 6.584, 18.931], [1.455, 10.229, 20.511], [5.287, 8.593, 21.894], [9.598, 9.662, 19.673], [3.476, 3.059, 23.959], [7.803, 3.074, 16.663], [0.172, 6.405, 15.852], [3.315, 10.339, 13.72], [5.549, 6.811, 24.073], [2.73, 1.19, 22.368], [1.684, 6.509, 22.528], [4.832, 1.17, 16.525], [6.608, 3.262, 19.826], [6.008, 4.338, 24.577], [1.491, 2.888, 20.507], [0.848, 8.424, 19.484], [4.268, 10.494, 20.138], [0.309, 4.664, 19.933], [6.837, 2.852, 23.657], [8.931, 5.299, 19.688], [3.165, 1.903, 15.528], [8.066, 1.239, 16.2], [4.184, 9.781, 16.602], [10.373, 2.676, 13.959], [0.501, 4.432, 17.91], [1.533, 9.652, 14.068], [6.478, 0.886, 15.411], [9.019, 4.195, 14.613], [7.748, 5.115, 15.65], [0.376, 2.66, 15.998], [5.924, 5.143, 15.536], [0.89, 4.711, 16.032], [0.698, 8.275, 17.482], [1.061, 4.112, 14.128], [1.472, 10.338, 16.031], [5.475, 0.834, 12.979], [1.8, 1.503, 16.677], [7.186, 0.038, 20.554], [9.618, 8.063, 16.18], [5.862, 5.414, 18.485], [0.97, 1.279, 18.519], [4.426, 4.918, 17.066], [3.448, 4.587, 18.65], [5.075, 3.146, 16.968], [1.036, 6.583, 20.284], [4.102, 6.864, 16.956], [4.158, 2.686, 20.389]]}, "structure_after_r2SCAN": {"cell_angstrom": [10.5, 10.5, 30.0], "elements": "Si Si O O Si O Si O Si Si O O O O O O Si O O Si O O Si O O O O O Si O O O O Si O O Si Si O O Si O Si Si O O Si Si O O O O O O Si O O O O O O O Si O O Si O Si Si O O Si O O O O O O Hf O Hf O O O Hf O O O O O O O Hf O O Hf O O O Hf O Hf Hf Hf Hf O Hf O Hf Hf O Hf O O O O O Hf O O Hf Hf O O Hf Hf O O O O O O O O O Hf Hf O O O Hf O Hf Hf O O Ta O Ta O Ta O O Ta O O Ta O O O O Ta O Ta O O Ta O O O O O", "tags": "0101000011100001110111100100111111100110000111000101011000111001111011102221111221112111112212221111212212212112212121122121211112111222112111121111111111111111111111111111", "positions_angstrom": [[4.026, 0.804, 6.073], [8.114, 3.828, 11.703], [7.85, 9.579, 5.226], [7.662, 6.705, 9.838], [6.425, 9.243, 5.984], [7.815, 1.216, 8.44], [9.622, 6.257, 5.902], [5.628, 2.714, 8.72], [4.746, 7.92, 10.891], [2.793, 2.45, 10.594], [1.254, 5.566, 11.566], [0.784, 2.546, 5.382], [5.471, 4.987, 5.433], [0.204, 5.222, 5.201], [9.85, 6.064, 7.52], [5.289, 7.752, 9.339], [6.964, 2.162, 9.451], [1.891, 9.999, 9.561], [6.724, 6.075, 7.494], [6.304, 6.508, 8.985], [10.356, 4.442, 9.675], [3.708, 3.727, 10.236], [0.507, 4.211, 11.144], [9.876, 7.841, 5.555], [8.093, 5.905, 5.392], [4.511, 9.416, 11.446], [2.8, 4.302, 5.321], [1.184, 4.244, 7.394], [7.483, 6.85, 11.448], [6.452, 1.262, 10.672], [1.724, 6.11, 9.016], [2.252, 2.002, 9.144], [7.416, 2.719, 12.646], [4.716, 4.021, 9.011], [5.582, 5.214, 9.623], [3.598, 0.368, 7.606], [8.024, 10.09, 8.35], [1.842, 6.682, 10.536], [5.941, 7.249, 11.791], [4.524, 2.376, 5.916], [1.084, 0.961, 5.685], [5.212, 10.276, 5.6], [9.383, 9.387, 5.796], [8.636, 9.534, 11.289], [9.75, 3.67, 12.089], [3.509, 1.304, 11.421], [1.238, 4.073, 5.782], [2.177, 0.593, 8.395], [4.113, 4.438, 7.573], [2.936, 4.933, 16.294], [6.049, 7.687, 5.586], [3.326, 7.125, 10.957], [2.629, 0.649, 5.204], [7.929, 9.486, 9.832], [6.891, 1.227, 12.232], [6.734, 9.429, 7.586], [9.28, 9.691, 7.401], [1.032, 0.646, 7.272], [7.84, 3.372, 10.158], [1.493, 2.976, 11.388], [0.764, 7.871, 10.492], [10.432, 10.447, 5.103], [4.257, 4.004, 6.016], [8.024, 0.088, 12.347], [7.786, 5.366, 12.055], [1.016, 9.423, 10.807], [10.082, 10.141, 10.899], [0.467, 5.274, 8.414], [4.205, 0.211, 12.409], [8.502, 8.031, 11.915], [1.583, 9.449, 12.298], [6.55, 6.152, 5.899], [5.846, 10.074, 24.262], [8.312, 8.655, 22.919], [3.296, 10.198, 24.375], [10.342, 9.148, 14.811], [9.182, 1.682, 14.873], [0.452, 1.417, 22.302], [8.106, 9.992, 18.836], [10.819, 10.226, 24.418], [10.148, 1.651, 24.065], [4.388, 6.82, 20.67], [0.6, 8.534, 22.376], [0.982, 1.344, 13.782], [9.914, 4.989, 23.932], [3.553, 1.697, 18.118], [7.275, 6.93, 20.962], [6.538, 0.988, 18.244], [2.422, 8.374, 15.002], [0.642, 5.033, 22.279], [3.407, 6.855, 24.303], [8.336, 4.803, 22.748], [3.035, 1.579, 20.007], [0.911, 3.314, 24.212], [8.78, 6.681, 24.393], [7.067, 10.259, 22.692], [8.425, 7.174, 15.657], [3.08, 8.794, 19.066], [5.773, 5.087, 22.313], [10.475, 1.325, 20.161], [5.875, 1.599, 22.456], [4.848, 8.63, 20.16], [4.551, 8.537, 23.814], [2.24, 3.31, 22.686], [3.117, 8.621, 16.911], [3.063, 8.564, 22.399], [1.952, 10.261, 22.769], [8.797, 10.087, 16.836], [4.602, 1.351, 24.066], [6.087, 1.685, 20.207], [9.819, 3.202, 20.331], [9.973, 8.33, 23.97], [0.72, 6.741, 24.274], [6.546, 8.646, 19.07], [3.141, 5.102, 22.458], [8.988, 1.576, 18.56], [6.128, 2.041, 25.074], [5.088, 4.988, 20.33], [8.956, 8.128, 18.254], [8.998, 3.261, 24.774], [7.277, 6.629, 22.876], [8.556, 3.723, 18.842], [8.386, 1.171, 23.344], [8.454, 5.48, 17.638], [4.67, 5.238, 23.968], [7.739, 6.798, 19.105], [1.781, 10.478, 20.684], [5.625, 8.873, 22.062], [9.903, 9.882, 19.866], [3.827, 3.315, 24.137], [8.078, 3.298, 16.835], [0.394, 6.591, 16.068], [3.393, 10.471, 13.748], [5.899, 7.067, 24.25], [3.081, 1.446, 22.545], [2.034, 6.765, 22.705], [5.064, 1.419, 16.668], [6.93, 3.532, 19.926], [6.359, 4.594, 24.754], [1.817, 3.131, 20.678], [1.156, 8.661, 19.666], [4.595, 10.77, 20.27], [0.622, 4.904, 20.125], [7.188, 3.108, 23.834], [9.26, 5.534, 19.849], [3.389, 2.079, 15.649], [8.234, 1.433, 16.419], [4.38, 10.043, 16.728], [10.51, 2.872, 14.114], [0.717, 4.581, 18.084], [1.627, 9.83, 14.193], [6.682, 1.162, 15.515], [9.098, 4.353, 14.656], [7.96, 5.282, 15.835], [0.604, 2.861, 16.144], [6.154, 5.389, 15.722], [1.134, 4.9, 16.222], [0.942, 8.505, 17.663], [1.182, 4.32, 14.298], [1.653, 10.554, 16.151], [5.574, 0.83, 13.008], [2.03, 1.705, 16.817], [7.511, 0.316, 20.723], [9.833, 8.25, 16.376], [6.069, 5.722, 18.665], [1.25, 1.481, 18.684], [4.657, 5.18, 17.275], [3.688, 4.873, 18.872], [5.27, 3.405, 17.112], [1.354, 6.821, 20.448], [4.268, 7.089, 17.02], [4.484, 2.938, 20.551]]}, "run_times": ["melt and quench of 2 cells with the learned potential PET-MAD, 64 runs (172 atoms): 2,169 to 5,211 s each on 4 vCPUs (AMD EPYC, Intel Xeon).", "r²SCAN relaxation, 128 runs (172 atoms): 123 to 933 s each on 16 vCPUs (AMD EPYC, Intel Xeon).", "HSE06 single point, 4 runs (172 atoms): 501 to 856 s each on 16 vCPUs (AMD EPYC, Intel Xeon)."]}